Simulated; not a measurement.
{"material": "amorphous Zr₀.₇Ti₀.₃O₁.₄₅N₀.₃₆ on 4H-SiC", "family": "amorphous insulators on GaN and silicon carbide", "design": {"channel": "4H-SiC", "host": "Zr", "guest": "Ti", "share": 0.3, "nitrogen": 0.2}, "what": "one periodic stack of partly crystallised Zr₀.₇Ti₀.₃O₁.₄₅N₀.₃₆ and 4H-SiC(0001), with two interfaces", "formula": "Ti10Zr23C120H24N14O57Si120", "method": "Quenched from the melt with the learned potential PET-MAD, and partly relaxed in r²SCAN with the channel's inner planes held. The barriers use this stack's line-up, HSE06 edges for the channel, and dielectric-dependent PBE0 edges for the vibrating glass. The channel is two mirrored halves, whose backs are capped with hydrogen and face each other across a gap.", "check_against_measurements": {"summary": "Barriers for holes were compared with 18 photoemission values from three groups, mostly of simple oxides on GaN. A change of insulator within one group's values was 0.63 eV off, against 1.03 eV for predicting no change, but among the metal oxides alone it was hardly better than predicting no change. Barriers for electrons failed the same check (1.6 eV off, no better than no change), and oxynitrides, the interface's own dipole and the other properties are unchecked.", "properties": {"barrier for holes": {"bar": "missed, with an error in a change of 0.63 eV, where 0.5 was allowed and predicting no change gives 1.03", "least_change_taken_as_resolved": "0.65 eV"}}, "failed": {"barrier for electrons": "an error in a change of 1.63 eV, against a bar of 0.50 and 1.60 for predicting no change"}}, "known_limit": "Against 12 measured cases on GaN and SiC, ten of this method's conduction edges were within about 0.8 eV, as often high as low. MgO's was about 3 eV too low, and that of an oxide of Al and Ti 1.5 eV too high. So a change in the barrier for electrons between insulators was no better than predicting none.", "caveats": ["By our own rule, a cell is partly crystallised if its cations' strongest Bragg peak is over half a perfect crystal's. Glassy ones have 0.15 to 0.4 of it, and some lie between.", "The hybrid's gaps of these glasses can miss those of real films by about 2 eV either way. Silica's is 9.9 eV against a measured 8.9 (Afanas'ev and Stesmans, 2000), and MgO's barriers on GaN are 2.3 eV for holes and 0.1 for electrons, against a measured 1.2 and 2.8 (Supardan and colleagues, 2019)."], "quench_ps": 13.8, "partly_crystallised": true, "strongest_bragg_peak_of_the_cations": 0.554, "barriers_ev": {"electrons": -0.424, "holes": 1.192}, "r2scan_gap_at_one_k_point_ev": 2.135, "largest_force_left_ev_angstrom": 0.077, "structure_from_learned_potential": {"lattice_angstrom": [[9.228, 5.328, 0.0], [-9.228, 5.328, 0.0], [0.0, 0.0, 43.478]], "sites_fractional": [["Si", 0.0018, 0.5049, 0.6302], ["Si", 0.1692, 0.8341, 0.6297], ["Si", 0.0071, 0.0033, 0.6285], ["Si", 0.1666, 0.3336, 0.6298], ["Si", 0.3342, 0.6681, 0.6299], ["Si", 0.3364, 0.1681, 0.6304], ["Si", 0.5007, 0.5036, 0.6309], ["Si", 0.675, 0.8393, 0.6322], ["Si", 0.5021, 0.0026, 0.6307], ["Si", 0.6675, 0.3415, 0.6328], ["Si", 0.8363, 0.6718, 0.6304], ["Si", 0.8351, 0.1718, 0.6301], ["C", 0.169, 0.6684, 0.6154], ["C", 0.3356, 0.0016, 0.6159], ["C", 0.1719, 0.1702, 0.6153], ["C", 0.3339, 0.5019, 0.6162], ["C", 0.504, 0.8358, 0.6171], ["C", 0.5012, 0.3367, 0.6165], ["C", 0.6684, 0.6702, 0.6166], ["C", 0.838, 0.0049, 0.6161], ["C", 0.6666, 0.1715, 0.6168], ["C", 0.8341, 0.5032, 0.6165], ["C", 0.003, 0.8344, 0.6152], ["C", 0.0014, 0.3372, 0.616], ["Si", 0.1669, 0.6668, 0.5722], ["Si", 0.3339, 0.0004, 0.5724], ["Si", 0.1679, 0.1674, 0.5721], ["Si", 0.3334, 0.5003, 0.5725], ["Si", 0.5009, 0.8338, 0.5729], ["Si", 0.5004, 0.3339, 0.5728], ["Si", 0.6668, 0.6673, 0.5729], ["Si", 0.8337, 0.0006, 0.5726], ["Si", 0.6663, 0.1678, 0.5729], ["Si", 0.833, 0.5001, 0.5728], ["Si", 0.0003, 0.833, 0.5721], ["Si", 0.0, 0.334, 0.5724], ["C", 0.1667, 0.5, 0.558], ["C", 0.3333, 0.8333, 0.558], ["C", 0.1667, 1.0, 0.558], ["C", 0.3333, 0.3333, 0.558], ["C", 0.5, 0.6667, 0.558], ["C", 0.5, 0.1667, 0.558], ["C", 0.6667, 0.5, 0.558], ["C", 0.8333, 0.8333, 0.558], ["C", 0.6667, 1.0, 0.558], ["C", 0.8333, 0.3333, 0.558], ["C", 0.0, 0.6667, 0.558], ["C", 0.0, 0.1667, 0.558], ["Si", 0.1667, 0.5, 0.5145], ["Si", 0.3333, 0.8333, 0.5145], ["Si", 0.1667, 1.0, 0.5145], ["Si", 0.3333, 0.3333, 0.5145], ["Si", 0.5, 0.6667, 0.5145], ["Si", 0.5, 0.1667, 0.5145], ["Si", 0.6667, 0.5, 0.5145], ["Si", 0.8333, 0.8333, 0.5145], ["Si", 0.6667, 1.0, 0.5145], ["Si", 0.8333, 0.3333, 0.5145], ["Si", 0.0, 0.6667, 0.5145], ["Si", 0.0, 0.1667, 0.5145], ["C", 0.1667, 0.6667, 0.5], ["C", 0.3333, 0.0, 0.5], ["C", 0.1667, 0.1667, 0.5], ["C", 0.3333, 0.5, 0.5], ["C", 0.5, 0.8333, 0.5], ["C", 0.5, 0.3333, 0.5], ["C", 0.6667, 0.6667, 0.5], ["C", 0.8333, 0.0, 0.5], ["C", 0.6667, 0.1667, 0.5], ["C", 0.8333, 0.5, 0.5], ["C", 0.0, 0.8333, 0.5], ["C", 0.0, 0.3333, 0.5], ["Si", 0.1667, 0.6667, 0.4566], ["Si", 0.3333, 0.0, 0.4566], ["Si", 0.1667, 0.1667, 0.4566], ["Si", 0.3333, 0.5, 0.4566], ["Si", 0.5, 0.8333, 0.4566], ["Si", 0.5, 0.3333, 0.4566], ["Si", 0.6667, 0.6667, 0.4566], ["Si", 0.8333, 0.0, 0.4566], ["Si", 0.6667, 0.1667, 0.4566], ["Si", 0.8333, 0.5, 0.4566], ["Si", 0.0, 0.8333, 0.4566], ["Si", 0.0, 0.3333, 0.4566], ["C", 1.0, 0.5, 0.4422], ["C", 0.1667, 0.8333, 0.4422], ["C", 0.0, 0.0, 0.4422], ["C", 0.1667, 0.3333, 0.4422], ["C", 0.3333, 0.6667, 0.4422], ["C", 0.3333, 0.1667, 0.4422], ["C", 0.5, 0.5, 0.4422], ["C", 0.6667, 0.8333, 0.4422], ["C", 0.5, 1.0, 0.4422], ["C", 0.6667, 0.3333, 0.4422], ["C", 0.8333, 0.6667, 0.4422], ["C", 0.8333, 0.1667, 0.4422], ["Si", 1.0, 0.5, 0.3987], ["Si", 0.1667, 0.8333, 0.3987], ["Si", 0.0, 0.0, 0.3987], ["Si", 0.1667, 0.3333, 0.3987], ["Si", 0.3333, 0.6667, 0.3987], ["Si", 0.3333, 0.1667, 0.3987], ["Si", 0.5, 0.5, 0.3987], ["Si", 0.6667, 0.8333, 0.3987], ["Si", 0.5, 1.0, 0.3987], ["Si", 0.6667, 0.3333, 0.3987], ["Si", 0.8333, 0.6667, 0.3987], ["Si", 0.8333, 0.1667, 0.3987], ["C", 0.1667, 0.6667, 0.3842], ["C", 0.3333, 0.0, 0.3842], ["C", 0.1667, 0.1667, 0.3842], ["C", 0.3333, 0.5, 0.3842], ["C", 0.5, 0.8333, 0.3842], ["C", 0.5, 0.3333, 0.3842], ["C", 0.6667, 0.6667, 0.3842], ["C", 0.8333, 0.0, 0.3842], ["C", 0.6667, 0.1667, 0.3842], ["C", 0.8333, 0.5, 0.3842], ["C", 0.0, 0.8333, 0.3842], ["C", 0.0, 0.3333, 0.3842], ["H", 0.1667, 0.6667, 0.3595], ["H", 0.3333, 0.0, 0.3595], ["H", 0.1667, 0.1667, 0.3595], ["H", 0.3333, 0.5, 0.3595], ["H", 0.5, 0.8333, 0.3595], ["H", 0.5, 0.3333, 0.3595], ["H", 0.6667, 0.6667, 0.3595], ["H", 0.8333, 0.0, 0.3595], ["H", 0.6667, 0.1667, 0.3595], ["H", 0.8333, 0.5, 0.3595], ["H", 0.0, 0.8333, 0.3595], ["H", 0.0, 0.3333, 0.3595], ["Si", 0.9981, 0.5045, 0.0016], ["Si", 0.166, 0.8327, 0.9998], ["Si", 0.0004, 0.0027, 0.9994], ["Si", 0.1644, 0.3369, 0.0002], ["Si", 0.3338, 0.6735, 0.9997], ["Si", 0.3312, 0.1701, 0.0006], ["Si", 0.4983, 0.5022, 0.9997], ["Si", 0.6646, 0.8353, 0.9975], ["Si", 0.4999, 0.0055, 0.9989], ["Si", 0.6637, 0.336, 0.0011], ["Si", 0.8309, 0.6705, 0.0008], ["Si", 0.8345, 0.1723, 0.9984], ["C", 0.1672, 0.6695, 0.0152], ["C", 0.3323, 0.0015, 0.014], ["C", 0.1648, 0.1692, 0.0144], ["C", 0.3329, 0.5048, 0.0136], ["C", 0.5013, 0.8389, 0.0133], ["C", 0.4977, 0.3358, 0.0149], ["C", 0.6642, 0.6704, 0.0144], ["C", 0.8321, 0.0031, 0.0127], ["C", 0.6669, 0.1693, 0.0136], ["C", 0.8301, 0.5031, 0.015], ["C", 0.0006, 0.8356, 0.014], ["C", 0.9971, 0.336, 0.0146], ["Si", 0.1672, 0.6673, 0.0582], ["Si", 0.3332, 0.9999, 0.0577], ["Si", 0.1661, 0.1669, 0.0578], ["Si", 0.3334, 0.5011, 0.0575], ["Si", 0.5006, 0.8344, 0.0573], ["Si", 0.4995, 0.3339, 0.0581], ["Si", 0.6661, 0.6676, 0.0577], ["Si", 0.8329, 0.0006, 0.057], ["Si", 0.6669, 0.1667, 0.0576], ["Si", 0.8326, 0.5005, 0.0582], ["Si", 0.0003, 0.8339, 0.0577], ["Si", 0.9991, 0.3332, 0.0579], ["C", 0.1667, 0.5, 0.0723], ["C", 0.3333, 0.8333, 0.0723], ["C", 0.1667, 1.0, 0.0723], ["C", 0.3333, 0.3333, 0.0723], ["C", 0.5, 0.6667, 0.0723], ["C", 0.5, 0.1667, 0.0723], ["C", 0.6667, 0.5, 0.0723], ["C", 0.8333, 0.8333, 0.0723], ["C", 0.6667, 1.0, 0.0723], ["C", 0.8333, 0.3333, 0.0723], ["C", 0.0, 0.6667, 0.0723], ["C", 0.0, 0.1667, 0.0723], ["Si", 0.1667, 0.5, 0.1158], ["Si", 0.3333, 0.8333, 0.1158], ["Si", 0.1667, 1.0, 0.1158], ["Si", 0.3333, 0.3333, 0.1158], ["Si", 0.5, 0.6667, 0.1158], ["Si", 0.5, 0.1667, 0.1158], ["Si", 0.6667, 0.5, 0.1158], ["Si", 0.8333, 0.8333, 0.1158], ["Si", 0.6667, 1.0, 0.1158], ["Si", 0.8333, 0.3333, 0.1158], ["Si", 0.0, 0.6667, 0.1158], ["Si", 0.0, 0.1667, 0.1158], ["C", 0.1667, 0.6667, 0.1303], ["C", 0.3333, 0.0, 0.1303], ["C", 0.1667, 0.1667, 0.1303], ["C", 0.3333, 0.5, 0.1303], ["C", 0.5, 0.8333, 0.1303], ["C", 0.5, 0.3333, 0.1303], ["C", 0.6667, 0.6667, 0.1303], ["C", 0.8333, 0.0, 0.1303], ["C", 0.6667, 0.1667, 0.1303], ["C", 0.8333, 0.5, 0.1303], ["C", 0.0, 0.8333, 0.1303], ["C", 0.0, 0.3333, 0.1303], ["Si", 0.1667, 0.6667, 0.1737], ["Si", 0.3333, 0.0, 0.1737], ["Si", 0.1667, 0.1667, 0.1737], ["Si", 0.3333, 0.5, 0.1737], ["Si", 0.5, 0.8333, 0.1737], ["Si", 0.5, 0.3333, 0.1737], ["Si", 0.6667, 0.6667, 0.1737], ["Si", 0.8333, 0.0, 0.1737], ["Si", 0.6667, 0.1667, 0.1737], ["Si", 0.8333, 0.5, 0.1737], ["Si", 0.0, 0.8333, 0.1737], ["Si", 0.0, 0.3333, 0.1737], ["C", 1.0, 0.5, 0.1881], ["C", 0.1667, 0.8333, 0.1881], ["C", 0.0, 0.0, 0.1881], ["C", 0.1667, 0.3333, 0.1881], ["C", 0.3333, 0.6667, 0.1881], ["C", 0.3333, 0.1667, 0.1881], ["C", 0.5, 0.5, 0.1881], ["C", 0.6667, 0.8333, 0.1881], ["C", 0.5, 1.0, 0.1881], ["C", 0.6667, 0.3333, 0.1881], ["C", 0.8333, 0.6667, 0.1881], ["C", 0.8333, 0.1667, 0.1881], ["Si", 1.0, 0.5, 0.2316], ["Si", 0.1667, 0.8333, 0.2316], ["Si", 0.0, 0.0, 0.2316], ["Si", 0.1667, 0.3333, 0.2316], ["Si", 0.3333, 0.6667, 0.2316], ["Si", 0.3333, 0.1667, 0.2316], ["Si", 0.5, 0.5, 0.2316], ["Si", 0.6667, 0.8333, 0.2316], ["Si", 0.5, 1.0, 0.2316], ["Si", 0.6667, 0.3333, 0.2316], ["Si", 0.8333, 0.6667, 0.2316], ["Si", 0.8333, 0.1667, 0.2316], ["C", 0.1667, 0.6667, 0.2462], ["C", 0.3333, 0.0, 0.2462], ["C", 0.1667, 0.1667, 0.2462], ["C", 0.3333, 0.5, 0.2462], ["C", 0.5, 0.8333, 0.2462], ["C", 0.5, 0.3333, 0.2462], ["C", 0.6667, 0.6667, 0.2462], ["C", 0.8333, 0.0, 0.2462], ["C", 0.6667, 0.1667, 0.2462], ["C", 0.8333, 0.5, 0.2462], ["C", 0.0, 0.8333, 0.2462], ["C", 0.0, 0.3333, 0.2462], ["H", 0.1667, 0.6667, 0.2708], ["H", 0.3333, 0.0, 0.2708], ["H", 0.1667, 0.1667, 0.2708], ["H", 0.3333, 0.5, 0.2708], ["H", 0.5, 0.8333, 0.2708], ["H", 0.5, 0.3333, 0.2708], ["H", 0.6667, 0.6667, 0.2708], ["H", 0.8333, 0.0, 0.2708], ["H", 0.6667, 0.1667, 0.2708], ["H", 0.8333, 0.5, 0.2708], ["H", 0.0, 0.8333, 0.2708], ["H", 0.0, 0.3333, 0.2708], ["O", 0.1576, 0.3219, 0.6671], ["O", 0.1318, 0.9457, 0.7251], ["N", 0.0844, 0.6603, 0.779], ["Zr", 0.4869, 0.781, 0.9238], ["Zr", 0.807, 0.5493, 0.704], ["Zr", 0.8828, 0.9217, 0.6986], ["Zr", 0.0914, 0.0954, 0.8769], ["O", 0.6192, 0.9812, 0.9075], ["O", 0.5114, 0.4654, 0.8924], ["O", 0.4859, 0.1712, 0.7221], ["O", 0.3195, 0.8123, 0.7165], ["O", 0.2059, 0.94, 0.7836], ["O", 0.752, 0.8471, 0.8519], ["O", 0.9045, 0.0355, 0.9066], ["N", 0.6193, 0.4745, 0.7354], ["O", 0.0373, 0.6533, 0.8962], ["Zr", 0.5957, 0.2858, 0.765], ["Ti", 0.1585, 0.8369, 0.8716], ["O", 0.0008, 0.522, 0.9647], ["O", 0.3365, 0.6955, 0.9618], ["O", 0.5888, 0.6145, 0.8186], ["Zr", 0.996, 0.4603, 0.7556], ["N", 0.7685, 0.7083, 0.9078], ["Zr", 0.8986, 0.4378, 0.8779], ["O", 0.0074, 0.402, 0.9132], ["Ti", 0.7777, 0.0338, 0.8713], ["Zr", 0.4651, 0.3475, 0.7], ["O", 0.7978, 0.5369, 0.8527], ["Ti", 0.1213, 0.2911, 0.7079], ["O", 0.5081, 0.6965, 0.8785], ["Zr", 0.6866, 0.6724, 0.761], ["O", 0.6228, 0.0016, 0.722], ["O", 0.1749, 0.8267, 0.9613], ["N", 0.8861, 0.7514, 0.7902], ["Zr", 0.6602, 0.5128, 0.9335], ["O", 0.8287, 0.1814, 0.6676], ["Zr", 0.518, 0.7462, 0.8309], ["O", 0.0134, 0.6411, 0.7228], ["O", 0.2419, 0.2215, 0.8442], ["Zr", 0.3083, 0.0089, 0.935], ["O", 0.2816, 0.2958, 0.7217], ["O", 0.7109, 0.8817, 0.7902], ["Ti", 0.264, 0.1075, 0.8125], ["O", 0.2904, 0.5005, 0.8447], ["Zr", 0.5725, 0.9234, 0.7675], ["Zr", 0.9155, 0.5944, 0.8121], ["Ti", 0.8311, 0.8549, 0.9377], ["O", 0.8404, 0.6826, 0.6681], ["O", 0.2955, 0.5769, 0.9115], ["Zr", 0.1409, 0.6186, 0.9314], ["O", 0.1094, 0.7048, 0.8383], ["O", 0.6609, 0.3371, 0.9633], ["O", 0.5027, 0.0021, 0.6695], ["O", 0.5594, 0.7426, 0.7382], ["Zr", 0.6801, 0.1986, 0.9296], ["O", 0.4921, 0.4973, 0.6685], ["N", 0.1364, 0.4745, 0.7199], ["O", 0.8337, 0.1825, 0.9593], ["O", 0.0359, 0.9126, 0.8486], ["Zr", 0.4816, 0.0211, 0.8726], ["O", 0.3264, 0.1617, 0.9632], ["O", 0.1799, 0.8329, 0.6673], ["N", 0.6657, 0.3556, 0.6731], ["Zr", 0.6791, 0.6312, 0.8667], ["Zr", 0.1029, 0.3222, 0.8243], ["O", 0.3417, 0.1601, 0.6687], ["O", 0.1795, 0.2922, 0.899], ["O", 0.4274, 0.2386, 0.793], ["O", 0.822, 0.6762, 0.9629], ["Ti", 0.3391, 0.4748, 0.884], ["O", 0.9812, 0.4122, 0.8389], ["O", 0.3313, 0.6702, 0.6685], ["O", 0.023, 0.9998, 0.6656], ["Ti", 0.0347, 0.7959, 0.7548], ["Ti", 0.0259, 0.2509, 0.932], ["O", 0.0602, 0.3532, 0.7822], ["O", 0.5009, 0.0186, 0.9602], ["O", 0.959, 0.1177, 0.718], ["N", 0.848, 0.7559, 0.7301], ["O", 0.6024, 0.9661, 0.8459], ["Zr", 0.907, 0.9375, 0.8149], ["O", 0.4863, 0.1512, 0.908], ["O", 0.1558, 0.9758, 0.9027], ["N", 0.6614, 0.8279, 0.9569], ["Zr", 0.6889, 0.1904, 0.6964], ["O", 0.9931, 0.9904, 0.9617], ["N", 0.6889, 0.8496, 0.6719], ["Zr", 0.5137, 0.8127, 0.6974], ["O", 0.6159, 0.1197, 0.7773], ["O", 0.8037, 0.3515, 0.7272], ["Ti", 0.2424, 0.8115, 0.8057], ["O", 0.5064, 0.4989, 0.9622], ["O", 0.0091, 0.5233, 0.6679], ["Ti", 0.1601, 0.6284, 0.6969], ["O", 0.7417, 0.4027, 0.9107], ["N", 0.9429, 0.1273, 0.8469], ["O", 0.7587, 0.2072, 0.8819], ["N", 0.3158, 0.9795, 0.8418], ["O", 0.7981, 0.4272, 0.7841], ["N", 0.3251, 0.8531, 0.8996], ["Zr", 0.299, 0.9835, 0.7003], ["N", 0.4049, 0.7936, 0.7973], ["O", 0.0894, 0.1045, 0.7976], ["N", 0.1441, 0.3306, 0.9617]]}, "structure_after_r2scan": {"lattice_angstrom": [[9.228, 5.328, 0.0], [-9.228, 5.328, 0.0], [0.0, 0.0, 43.478]], "sites_fractional": [["Si", 0.9991, 0.5015, 0.6302], ["Si", 0.1669, 0.8309, 0.6296], ["Si", 0.0045, 0.9997, 0.6287], ["Si", 0.1647, 0.3297, 0.6299], ["Si", 0.3314, 0.6633, 0.6296], ["Si", 0.3335, 0.1636, 0.6304], ["Si", 0.4986, 0.4993, 0.6309], ["Si", 0.6723, 0.8351, 0.6317], ["Si", 0.4993, 0.9981, 0.6305], ["Si", 0.6655, 0.3369, 0.6326], ["Si", 0.8342, 0.6683, 0.6302], ["Si", 0.8338, 0.168, 0.63], ["C", 0.1668, 0.6651, 0.6154], ["C", 0.3337, 0.9983, 0.6158], ["C", 0.1694, 0.1665, 0.6154], ["C", 0.3321, 0.4981, 0.6161], ["C", 0.5014, 0.832, 0.617], ["C", 0.4989, 0.3328, 0.6165], ["C", 0.6664, 0.6663, 0.6165], ["C", 0.8362, 0.0017, 0.6161], ["C", 0.6652, 0.1676, 0.6168], ["C", 0.8323, 0.5003, 0.6165], ["C", 0.001, 0.8315, 0.6152], ["C", 1.0, 0.3345, 0.6161], ["Si", 0.1665, 0.6662, 0.5722], ["Si", 0.3335, 0.9998, 0.5724], ["Si", 0.1675, 0.1668, 0.5722], ["Si", 0.3331, 0.4995, 0.5725], ["Si", 0.5005, 0.8331, 0.5729], ["Si", 0.4999, 0.3331, 0.5729], ["Si", 0.6665, 0.6665, 0.5728], ["Si", 0.8335, 0.0001, 0.5726], ["Si", 0.666, 0.1671, 0.5729], ["Si", 0.8327, 0.4997, 0.5728], ["Si", 0.0, 0.8325, 0.5722], ["Si", 0.9999, 0.3336, 0.5725], ["C", 0.1667, 0.5, 0.558], ["C", 0.3333, 0.8333, 0.558], ["C", 0.1667, 1.0, 0.558], ["C", 0.3333, 0.3333, 0.558], ["C", 0.5, 0.6667, 0.558], ["C", 0.5, 0.1667, 0.558], ["C", 0.6667, 0.5, 0.558], ["C", 0.8333, 0.8333, 0.558], ["C", 0.6667, 1.0, 0.558], ["C", 0.8333, 0.3333, 0.558], ["C", 0.0, 0.6667, 0.558], ["C", 0.0, 0.1667, 0.558], ["Si", 0.1667, 0.5, 0.5145], ["Si", 0.3333, 0.8333, 0.5145], ["Si", 0.1667, 1.0, 0.5145], ["Si", 0.3333, 0.3333, 0.5145], ["Si", 0.5, 0.6667, 0.5145], ["Si", 0.5, 0.1667, 0.5145], ["Si", 0.6667, 0.5, 0.5145], ["Si", 0.8333, 0.8333, 0.5145], ["Si", 0.6667, 1.0, 0.5145], ["Si", 0.8333, 0.3333, 0.5145], ["Si", 0.0, 0.6667, 0.5145], ["Si", 0.0, 0.1667, 0.5145], ["C", 0.1667, 0.6667, 0.5], ["C", 0.3333, 0.0, 0.5], ["C", 0.1667, 0.1667, 0.5], ["C", 0.3333, 0.5, 0.5], ["C", 0.5, 0.8333, 0.5], ["C", 0.5, 0.3333, 0.5], ["C", 0.6667, 0.6667, 0.5], ["C", 0.8333, 0.0, 0.5], ["C", 0.6667, 0.1667, 0.5], ["C", 0.8333, 0.5, 0.5], ["C", 0.0, 0.8333, 0.5], ["C", 0.0, 0.3333, 0.5], ["Si", 0.1667, 0.6667, 0.4566], ["Si", 0.3333, 0.0, 0.4566], ["Si", 0.1667, 0.1667, 0.4566], ["Si", 0.3333, 0.5, 0.4566], ["Si", 0.5, 0.8333, 0.4566], ["Si", 0.5, 0.3333, 0.4566], ["Si", 0.6667, 0.6667, 0.4566], ["Si", 0.8333, 0.0, 0.4566], ["Si", 0.6667, 0.1667, 0.4566], ["Si", 0.8333, 0.5, 0.4566], ["Si", 0.0, 0.8333, 0.4566], ["Si", 0.0, 0.3333, 0.4566], ["C", 1.0, 0.5, 0.4422], ["C", 0.1667, 0.8333, 0.4422], ["C", 0.0, 0.0, 0.4422], ["C", 0.1667, 0.3333, 0.4422], ["C", 0.3333, 0.6667, 0.4422], ["C", 0.3333, 0.1667, 0.4422], ["C", 0.5, 0.5, 0.4422], ["C", 0.6667, 0.8333, 0.4422], ["C", 0.5, 1.0, 0.4422], ["C", 0.6667, 0.3333, 0.4422], ["C", 0.8333, 0.6667, 0.4422], ["C", 0.8333, 0.1667, 0.4422], ["Si", 1.0, 0.5, 0.3987], ["Si", 0.1667, 0.8333, 0.3987], ["Si", 0.0, 0.0, 0.3987], ["Si", 0.1667, 0.3333, 0.3987], ["Si", 0.3333, 0.6667, 0.3987], ["Si", 0.3333, 0.1667, 0.3987], ["Si", 0.5, 0.5, 0.3987], ["Si", 0.6667, 0.8333, 0.3987], ["Si", 0.5, 1.0, 0.3987], ["Si", 0.6667, 0.3333, 0.3987], ["Si", 0.8333, 0.6667, 0.3987], ["Si", 0.8333, 0.1667, 0.3987], ["C", 0.1667, 0.6667, 0.3842], ["C", 0.3333, 0.0, 0.3842], ["C", 0.1667, 0.1667, 0.3842], ["C", 0.3333, 0.5, 0.3842], ["C", 0.5, 0.8333, 0.3842], ["C", 0.5, 0.3333, 0.3842], ["C", 0.6667, 0.6667, 0.3842], ["C", 0.8333, 0.0, 0.3842], ["C", 0.6667, 0.1667, 0.3842], ["C", 0.8333, 0.5, 0.3842], ["C", 0.0, 0.8333, 0.3842], ["C", 0.0, 0.3333, 0.3842], ["H", 0.1667, 0.6667, 0.3595], ["H", 0.3333, 0.0, 0.3595], ["H", 0.1667, 0.1667, 0.3595], ["H", 0.3333, 0.5, 0.3595], ["H", 0.5, 0.8333, 0.3595], ["H", 0.5, 0.3333, 0.3595], ["H", 0.6667, 0.6667, 0.3595], ["H", 0.8333, 0.0, 0.3595], ["H", 0.6667, 0.1667, 0.3595], ["H", 0.8333, 0.5, 0.3595], ["H", 0.0, 0.8333, 0.3595], ["H", 0.0, 0.3333, 0.3595], ["Si", 0.0004, 0.5018, 0.0007], ["Si", 0.1664, 0.8288, 0.0005], ["Si", 0.0002, 0.0019, 0.9995], ["Si", 0.1648, 0.3345, 0.0004], ["Si", 0.3357, 0.6696, 0.999], ["Si", 0.33, 0.1647, 0.9999], ["Si", 0.4981, 0.4993, 0.9999], ["Si", 0.6668, 0.8338, 0.9994], ["Si", 0.4997, 0.0025, 0.9997], ["Si", 0.664, 0.3323, 0.0013], ["Si", 0.8312, 0.666, 0.0001], ["Si", 0.8342, 0.1686, 0.9993], ["C", 0.1686, 0.6659, 0.015], ["C", 0.3321, 0.9988, 0.0145], ["C", 0.1659, 0.1671, 0.0143], ["C", 0.3337, 0.502, 0.0138], ["C", 0.5009, 0.8358, 0.0135], ["C", 0.4971, 0.3323, 0.0143], ["C", 0.6653, 0.6664, 0.0145], ["C", 0.8333, 0.0016, 0.0139], ["C", 0.6671, 0.1669, 0.0142], ["C", 0.8319, 0.5004, 0.0143], ["C", 0.9998, 0.8331, 0.0134], ["C", 0.9977, 0.3338, 0.0148], ["Si", 0.1675, 0.6665, 0.058], ["Si", 0.3331, 0.9996, 0.0578], ["Si", 0.1663, 0.1665, 0.0577], ["Si", 0.3334, 0.5006, 0.0576], ["Si", 0.5001, 0.8337, 0.0575], ["Si", 0.4991, 0.3331, 0.0579], ["Si", 0.6663, 0.6665, 0.0578], ["Si", 0.8333, 0.0005, 0.0575], ["Si", 0.6669, 0.1664, 0.0578], ["Si", 0.833, 0.5002, 0.0579], ["Si", 0.9999, 0.8332, 0.0575], ["Si", 0.9992, 0.3331, 0.0579], ["C", 0.1667, 0.5, 0.0723], ["C", 0.3333, 0.8333, 0.0723], ["C", 0.1667, 1.0, 0.0723], ["C", 0.3333, 0.3333, 0.0723], ["C", 0.5, 0.6667, 0.0723], ["C", 0.5, 0.1667, 0.0723], ["C", 0.6667, 0.5, 0.0723], ["C", 0.8333, 0.8333, 0.0723], ["C", 0.6667, 1.0, 0.0723], ["C", 0.8333, 0.3333, 0.0723], ["C", 0.0, 0.6667, 0.0723], ["C", 0.0, 0.1667, 0.0723], ["Si", 0.1667, 0.5, 0.1158], ["Si", 0.3333, 0.8333, 0.1158], ["Si", 0.1667, 1.0, 0.1158], ["Si", 0.3333, 0.3333, 0.1158], ["Si", 0.5, 0.6667, 0.1158], ["Si", 0.5, 0.1667, 0.1158], ["Si", 0.6667, 0.5, 0.1158], ["Si", 0.8333, 0.8333, 0.1158], ["Si", 0.6667, 1.0, 0.1158], ["Si", 0.8333, 0.3333, 0.1158], ["Si", 0.0, 0.6667, 0.1158], ["Si", 0.0, 0.1667, 0.1158], ["C", 0.1667, 0.6667, 0.1303], ["C", 0.3333, 0.0, 0.1303], ["C", 0.1667, 0.1667, 0.1303], ["C", 0.3333, 0.5, 0.1303], ["C", 0.5, 0.8333, 0.1303], ["C", 0.5, 0.3333, 0.1303], ["C", 0.6667, 0.6667, 0.1303], ["C", 0.8333, 0.0, 0.1303], ["C", 0.6667, 0.1667, 0.1303], ["C", 0.8333, 0.5, 0.1303], ["C", 0.0, 0.8333, 0.1303], ["C", 0.0, 0.3333, 0.1303], ["Si", 0.1667, 0.6667, 0.1737], ["Si", 0.3333, 0.0, 0.1737], ["Si", 0.1667, 0.1667, 0.1737], ["Si", 0.3333, 0.5, 0.1737], ["Si", 0.5, 0.8333, 0.1737], ["Si", 0.5, 0.3333, 0.1737], ["Si", 0.6667, 0.6667, 0.1737], ["Si", 0.8333, 0.0, 0.1737], ["Si", 0.6667, 0.1667, 0.1737], ["Si", 0.8333, 0.5, 0.1737], ["Si", 0.0, 0.8333, 0.1737], ["Si", 0.0, 0.3333, 0.1737], ["C", 1.0, 0.5, 0.1881], ["C", 0.1667, 0.8333, 0.1881], ["C", 0.0, 0.0, 0.1881], ["C", 0.1667, 0.3333, 0.1881], ["C", 0.3333, 0.6667, 0.1881], ["C", 0.3333, 0.1667, 0.1881], ["C", 0.5, 0.5, 0.1881], ["C", 0.6667, 0.8333, 0.1881], ["C", 0.5, 1.0, 0.1881], ["C", 0.6667, 0.3333, 0.1881], ["C", 0.8333, 0.6667, 0.1881], ["C", 0.8333, 0.1667, 0.1881], ["Si", 1.0, 0.5, 0.2316], ["Si", 0.1667, 0.8333, 0.2316], ["Si", 0.0, 0.0, 0.2316], ["Si", 0.1667, 0.3333, 0.2316], ["Si", 0.3333, 0.6667, 0.2316], ["Si", 0.3333, 0.1667, 0.2316], ["Si", 0.5, 0.5, 0.2316], ["Si", 0.6667, 0.8333, 0.2316], ["Si", 0.5, 1.0, 0.2316], ["Si", 0.6667, 0.3333, 0.2316], ["Si", 0.8333, 0.6667, 0.2316], ["Si", 0.8333, 0.1667, 0.2316], ["C", 0.1667, 0.6667, 0.2462], ["C", 0.3333, 0.0, 0.2462], ["C", 0.1667, 0.1667, 0.2462], ["C", 0.3333, 0.5, 0.2462], ["C", 0.5, 0.8333, 0.2462], ["C", 0.5, 0.3333, 0.2462], ["C", 0.6667, 0.6667, 0.2462], ["C", 0.8333, 0.0, 0.2462], ["C", 0.6667, 0.1667, 0.2462], ["C", 0.8333, 0.5, 0.2462], ["C", 0.0, 0.8333, 0.2462], ["C", 0.0, 0.3333, 0.2462], ["H", 0.1667, 0.6667, 0.2708], ["H", 0.3333, 0.0, 0.2708], ["H", 0.1667, 0.1667, 0.2708], ["H", 0.3333, 0.5, 0.2708], ["H", 0.5, 0.8333, 0.2708], ["H", 0.5, 0.3333, 0.2708], ["H", 0.6667, 0.6667, 0.2708], ["H", 0.8333, 0.0, 0.2708], ["H", 0.6667, 0.1667, 0.2708], ["H", 0.8333, 0.5, 0.2708], ["H", 0.0, 0.8333, 0.2708], ["H", 0.0, 0.3333, 0.2708], ["O", 0.1563, 0.3157, 0.6671], ["O", 0.1355, 0.9294, 0.7272], ["N", 0.0776, 0.6378, 0.7793], ["Zr", 0.5094, 0.7225, 0.9235], ["Zr", 0.8078, 0.5378, 0.7028], ["Zr", 0.8753, 0.9038, 0.698], ["Zr", 0.0864, 0.0641, 0.8781], ["O", 0.5942, 0.9196, 0.9064], ["O", 0.4992, 0.4278, 0.8916], ["O", 0.4825, 0.1591, 0.7216], ["O", 0.3164, 0.7978, 0.7161], ["O", 0.1948, 0.915, 0.7862], ["O", 0.7475, 0.8177, 0.8519], ["O", 0.8936, 0.0015, 0.9069], ["N", 0.6174, 0.4598, 0.7345], ["O", 0.0236, 0.6192, 0.8969], ["Zr", 0.5884, 0.268, 0.7646], ["Ti", 0.1452, 0.7976, 0.8734], ["O", 0.0078, 0.516, 0.9636], ["O", 0.3444, 0.6807, 0.9607], ["O", 0.588, 0.5894, 0.8168], ["Zr", 0.9856, 0.4406, 0.7543], ["N", 0.7005, 0.6894, 0.9103], ["Zr", 0.887, 0.4086, 0.8794], ["O", 0.012, 0.3779, 0.9115], ["Ti", 0.7721, 0.0059, 0.8734], ["Zr", 0.4622, 0.3383, 0.6991], ["O", 0.7954, 0.5248, 0.8545], ["Ti", 0.1167, 0.2749, 0.7077], ["O", 0.4787, 0.6447, 0.8699], ["Zr", 0.6842, 0.6529, 0.7604], ["O", 0.6182, 0.9871, 0.721], ["O", 0.1752, 0.8187, 0.9627], ["N", 0.8823, 0.7295, 0.7901], ["Zr", 0.6467, 0.4919, 0.933], ["O", 0.8269, 0.1737, 0.6676], ["Zr", 0.5349, 0.7434, 0.8272], ["O", 0.0113, 0.6259, 0.723], ["O", 0.2613, 0.1775, 0.8511], ["Zr", 0.3001, 0.9877, 0.9355], ["O", 0.2787, 0.2836, 0.7215], ["O", 0.7083, 0.865, 0.791], ["Ti", 0.2666, 0.0828, 0.8156], ["O", 0.2367, 0.4225, 0.8462], ["Zr", 0.5755, 0.9124, 0.7663], ["Zr", 0.9096, 0.5676, 0.813], ["Ti", 0.8257, 0.8382, 0.9393], ["O", 0.8378, 0.6778, 0.6682], ["O", 0.3028, 0.5395, 0.9119], ["Zr", 0.1508, 0.5916, 0.9297], ["O", 0.1058, 0.6713, 0.839], ["O", 0.6582, 0.3291, 0.9634], ["O", 0.4979, 0.9939, 0.6692], ["O", 0.5616, 0.7301, 0.7373], ["Zr", 0.6696, 0.1788, 0.9318], ["O", 0.49, 0.4917, 0.6687], ["N", 0.1314, 0.4592, 0.7194], ["O", 0.8315, 0.173, 0.9602], ["O", 0.0291, 0.8819, 0.8492], ["Zr", 0.4662, 0.9753, 0.8745], ["O", 0.322, 0.1487, 0.9624], ["O", 0.1759, 0.8274, 0.6672], ["N", 0.662, 0.3459, 0.6728], ["Zr", 0.6538, 0.5958, 0.8637], ["Zr", 0.062, 0.2841, 0.8221], ["O", 0.3376, 0.1521, 0.6687], ["O", 0.1742, 0.252, 0.9031], ["O", 0.4259, 0.2133, 0.7945], ["O", 0.8207, 0.6661, 0.9615], ["Ti", 0.3199, 0.424, 0.8828], ["O", 0.9406, 0.3762, 0.8368], ["O", 0.3262, 0.6595, 0.6681], ["O", 0.0185, 0.9939, 0.6658], ["Ti", 0.0327, 0.7772, 0.7559], ["Ti", 0.0246, 0.227, 0.9343], ["O", 0.0304, 0.3163, 0.7793], ["O", 0.5014, 0.0184, 0.9615], ["O", 0.9547, 0.1002, 0.718], ["N", 0.8479, 0.7409, 0.7303], ["O", 0.6054, 0.9491, 0.8464], ["Zr", 0.9094, 0.9112, 0.8159], ["O", 0.4792, 0.1171, 0.9075], ["O", 0.1376, 0.9388, 0.9046], ["N", 0.6718, 0.8276, 0.9596], ["Zr", 0.6831, 0.1766, 0.6955], ["O", 0.9902, 0.9994, 0.9616], ["N", 0.6848, 0.8417, 0.6715], ["Zr", 0.5085, 0.7961, 0.6972], ["O", 0.6209, 0.1082, 0.7759], ["O", 0.7988, 0.3377, 0.726], ["Ti", 0.2386, 0.7873, 0.8068], ["O", 0.5038, 0.4983, 0.9618], ["O", 0.0015, 0.5173, 0.6681], ["Ti", 0.1566, 0.615, 0.6969], ["O", 0.7294, 0.3796, 0.9103], ["N", 0.9352, 0.0974, 0.8488], ["O", 0.757, 0.1745, 0.8877], ["N", 0.311, 0.9417, 0.8419], ["O", 0.7879, 0.4107, 0.7835], ["N", 0.2988, 0.8142, 0.9004], ["Zr", 0.2969, 0.972, 0.7003], ["N", 0.4071, 0.7792, 0.7961], ["O", 0.0912, 0.093, 0.8021], ["N", 0.1449, 0.3304, 0.9618]]}, "definitions": "The barrier for holes is the channel's valence edge less the insulator's, and that for electrons is the insulator's conduction edge less the channel's. By our own rule, the glass's valence edge passes over one filled level for every 20 anions, which in oxides usually puts it 0.2 to 0.7 eV under the highest, and with nitrogen can put it further. Its conduction edge passes over up to as many empty levels that are spread over fewer than ten atoms.", "run_times": ["r²SCAN and HSE06 on the channel's crystal (8 atoms): 8 s on 16 vCPUs (Intel Xeon).", "melt, quench and vibrations of the glass with PET-MAD, 6 runs (104 atoms): 1,707 to 2,319 s each on 4 vCPUs (AMD EPYC).", "r²SCAN relaxation of the glass in the DFT code, 6 runs (104 atoms): 176 to 435 s each on 16 vCPUs (AMD EPYC, Intel Xeon).", "levels of the glass in the DFT code, once with HSE06 and twice with dielectric-dependent PBE0, 6 runs (104 atoms): 239 to 404 s each on 16 vCPUs (AMD EPYC, Intel Xeon).", "melt and quench of the insulator on the channel with PET-MAD, 10 runs (272 atoms): 849 to 2,613 s each on 16 vCPUs (AMD EPYC, Intel Xeon).", "r²SCAN relaxation of the stack in the DFT code, 10 runs (368 atoms): 229 to 447 s each on 16 vCPUs (Intel Xeon)."]}